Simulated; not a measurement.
{"formula": "Ca2Ni4GeP3", "space_group": "P-4m2", "property": "relaxed structure and formation energy", "method": {"name": "r²SCAN", "program": "dft", "known_error": "On compounds other than oxides and halides in our tests, it missed measured formation enthalpies by 0.06 eV per atom and volumes by 1.6% on average. Its competing phases and elements may have used any of our builds. Put on one zero, their energies agreed within 0.13 meV per atom in nine of ten, but about one magnetic run in fifty ended in another state."}, "notes": ["A learned potential took the relaxation's first steps, and DFT finished it. No distortion of lower symmetry was looked for, except any that an order of spins or orbitals brings, so the crystal may be unstable against one.", "The hull is built from a list of measured and predicted phases of these elements, in the same method. Most of those were relaxed by a learned potential and then loosely by DFT, which in a few left the potential's cell as it was.", "In our tests the cohesive energies of 22 transition metals missed by 0.4 eV per atom on average, and a compound carries its elements' errors in proportion.", "The states at the Fermi level are averaged over about 0.1 eV.", "A label such as Ni1 counts that element's sites, in the structure's order.", "Our list of phases has no other structure of this formula, so none was compared."], "structure": {"cell": {"a": 3.939, "c": 9.428}, "sites": [["Ca", "2g", 0, 0.5, 0.2451], ["Ni", "1a", 0, 0, 0], ["Ni", "1b", 0.5, 0.5, 0], ["Ni", "2g", 0, 0.5, 0.6309], ["Ge", "1c", 0.5, 0.5, 0.5], ["P", "1d", 0, 0, 0.5], ["P", "2g", 0, 0.5, 0.8721]], "relaxed_in": "r²SCAN", "before_relaxation": {"source": "a calculated one from the Alexandria database", "space_group": "P-4m2", "cell": {"a": 3.972, "c": 9.505}, "sites": [["Ca", "2g", 0, 0.5, 0.2446], ["Ni", "1a", 0, 0, 0], ["Ni", "1b", 0.5, 0.5, 0], ["Ni", "2g", 0, 0.5, 0.633], ["Ge", "1c", 0.5, 0.5, 0.5], ["P", "1d", 0, 0, 0.5], ["P", "2g", 0, 0.5, 0.8717]]}}, "values": {"formation_energy_eV_per_atom": -0.8, "energy_above_hull_meV_per_atom": 38, "cohesive_energy_eV_per_atom": 4.48, "band_gap_eV": 0.0, "states_at_fermi_level_per_eV_per_atom": 0.53, "unenhanced_sommerfeld_coefficient_mJ_per_K2_per_mol_of_atoms": 1.25, "density_g_per_cm3": 5.45, "volume_Å3_per_atom": 14.63, "magnetic_order": "none", "dimensions_of_bonding": 3, "is_polar": false, "nearest_neighbours_Å": {"Ni–P": 2.27, "Ni–Ge": 2.32, "Ca–P": 3.0}, "neighbours": {"Ca": "6 P (4 at 3.00 and 2 at 3.11 Å), 8 Ni (4 at 3.02 and 4 at 3.04 Å) and 2 Ge at 3.11 Å [CaP₆ trigonal prism; 1 more P at 3.52 Å]", "Ni1 and Ni2": "4 P at 2.31 Å and 4 Ni at 2.79 Å [NiP₄ tetrahedron, angles 106 to 117°]", "Ni3": "3 P (1 at 2.27 and 2 at 2.32 Å) and 2 Ge at 2.32 Å [NiP₃, flat, with angles of 116 and 122°]", "Ge": "4 Ni at 2.32 Å, 4 P at 2.79 Å and 4 Ca at 3.11 Å", "P1": "4 Ni at 2.32 Å, 4 Ge at 2.79 Å and 4 Ca at 3.11 Å [distorted PNi₄Ge₄Ca₄ cuboctahedron]", "P2": "5 Ni (1 at 2.27 and 4 at 2.31 Å) and 4 Ca at 3.00 Å"}, "shortest_distances_of_other_pairs_Å": {"Ca–Ca": 3.94, "Ge–Ge": 3.94}, "lowest_mixture_of_other_formulas": [{"formula": "CaNi2P2", "space_group": "I4/mmm", "share_of_atoms": 0.5, "formation_energy_eV_per_atom": -0.927, "structure_is_from": "the Materials Project"}, {"formula": "CaNi2GeP", "space_group": "I4mm", "share_of_atoms": 0.5, "formation_energy_eV_per_atom": -0.751, "structure_is_from": "OQMD"}], "energy_above_that_mixture_meV_per_atom": 38}, "notes_on_the_results": {"notes": ["Through its 6 P, Ca shares faces with 2 Ca, edges with 2 Ca, 9 Ni and 2 Ge, and corners with 8 Ca (Ca–P–Ca 127 to 137°), 10 Ni and 4 Ge. Through their 4 P, Ni1 and Ni2 each share edges with 4 Ca and 4 Ni, and corners with 8 Ca and 8 Ni (Ni–P–Ni 117 to 121°). Through its 3 P, Ni3 shares edges with 5 Ca and 2 Ge, and corners with 2 Ca, 10 Ni (Ni–P–Ni 106 to 121°) and 4 Ge. Through its 4 P, Ge shares edges with 4 Ca, 4 Ni and 4 Ge, and corners with 8 Ca, 8 Ni and 4 Ge (Ge–P–Ge 180°).", "The formation energy is relative to fcc Ca, ferromagnetic fcc Ni, diamond Ge and black P (measured enthalpies usually start from red P or else from white P, which lies higher).", "No lower state came from starting with parallel or opposed spins. The first, coarse run had moments, which died in the relaxation."]}, "run_times": {"relaxation_and_ground_state": ["The learned potential PET-OMat, first guess at the structure, which DFT may not use (10 atoms): 9 s on 4 vCPUs (Intel Xeon).", "r²SCAN single point, 7 runs (10 atoms): from 13 s (64 k-points, spin-polarised) to 27 s (256 k-points, spin-polarised, light settings) on 4 vCPUs (AMD EPYC), summing to 2.6 min.", "r²SCAN single point, 3 runs (20 atoms, 128 k-points, spin-polarised, light settings): 14 to 28 s each on 16 vCPUs (AMD EPYC), summing to 62 s.", "r²SCAN relaxation, 2 runs (10 atoms, 256 k-points, spin-polarised, 4 steps): 9 to 17 s each on 16 vCPUs (AMD EPYC).", "r²SCAN single point with band energies (10 atoms, 294 k-points, bands at 160 k-points): 9 s on 16 vCPUs (AMD EPYC).", "Together these used 37 vCPU-minutes."]}}